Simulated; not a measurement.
{"defect": "a dangling bond on Ga, backed by three N", "passivant": "Si in place of the Ga", "place": "0.6 Å into the GaN from interface 1, GaN(1-100) under SiO₂", "stack": "SiO₂ on GaN(1-100)", "series": ["one dangling bond's passivants (at H161, a dangling bond on Ga, backed by three N) in a stack of SiO₂ on GaN(1-100), by the passivant"], "model": "The clean cell has 269 atoms and is 12.7 × 10.4 Å in the plane. It repeats 13 Å of GaN and 12 Å of amorphous SiO₂, with no vacuum. In the plane the GaN has r²SCAN's lattice constant (a = 3.184 Å). The film is one small, fully bonded network of about 2.2 g/cm³, which stands in for the glass. Each face has seven Ga–O and seven N–Si bonds to the film. The cell is one of 48 networks that were annealed by switching bonds under a model of springs, with four H atoms on chosen sorts of site. The learned potential PET-MAD relaxed the lowest, and r²SCAN chose among eight for a low energy, a clean gap, a small field in the channel and a usual density. The cell was aged until 47 anneals and pushes with PET-MAD proposed nothing that r²SCAN put 0.01 eV lower. r²SCAN then relaxed its atoms and its period. A real interface has many local structures, and this is only one.", "method": "Plane-wave PAW DFT in our DFT code, with waves that fade out about a cutoff of 510 eV and end at 561, the one k-point (¼, ¼, ¼) and 0.01 eV of Gaussian smearing. The meta-GGA r²SCAN and the screened hybrid HSE06 each relaxed all the atoms, at a fixed lattice. The learned potential PET-MAD, which knows no charge, relaxed 12 starts of the bare defect and 17 with the passivant, and proposed their forms. Rough neutral single points, and then the relaxed states' orbitals, suggested which charges could be stable with the Fermi level between about -0.9 and 4.8 eV on HSE06's scale below. No charge past ±4 was tried, nor past ±2 in a cell that differs from the clean one only by an O atom or an added H. r²SCAN relaxed the likeliest forms, and any that were built by rule, with the charge +1, 0 or −1 when bare and +4, +3, +2, +1 or 0 with the passivant. HSE06 relaxed the lowest of them, and further starts. Each charge's lowest state was then solved again with a free spin and a search for lower electronic states. A charge counts only if it stays at the defect, and its periodic images are removed by this study's own solution of Komsa and Pasquarello's model for layered dielectrics. The single points are only of the charges that HSE06 holds. So small a cell can't show a shallow level. A layer's band edges are calculated apart, in the same functional on a k-mesh, and lined up by the potential at its inner atoms. They are the bulk material's, and lack a thin layer's confinement, though a monolayer's are those of the lone sheet. A crystal's have r²SCAN's shift from spin–orbit coupling, which nothing else has, and a glass's lie in the tails of its bands. No energy has vibrations or temperature.", "known_errors": "Against 10 measured activation energies of H₂'s reaction with dangling bonds and of the H's loss, with zero-point terms, HSE06 was 0.35 eV off on average (16% of their size). That missed our marks, but beat predicting no change between like cases. The others' mean misses were: HISS 0.36 eV (17%), r²SCAN 0.39 eV (18%). At the Si and Ge of a channel, its barriers counted from H₂ in the gas were on average 0.33 eV too low (21%), and its energies to free an H atom 0.48 eV too high (18%). Some of the measured barriers count from H₂ dissolved in the oxide, which could move that first error by 0.1 eV (6%) either way. Those are all in Si, SiGe, SiC or SiO₂, and no other material's, passivant's or step's energy was checked. r²SCAN's anharmonic X–H stretches were on average 2.6% from 12 measured ones, some of them on free surfaces. That failed our check, as it did no better between like cases than predicting no change. Against 10 measured levels of dangling bonds at Si and SiC under SiO₂, HSE06 was 0.58 eV off on average (28% of the gap). That failed our check, as it did no better between like cases than predicting no change. On Si its +1/0 levels were on average 0.31 eV too low (28%), and its 0/−1 levels 0.13 eV too high (12%). On SiC those of a C adatom over a second-layer C, which may not be the measured centre, were 2.01 eV too high (62%). On the hollow site, which was tried afterwards, its +1/0 level was 0.43 eV too low (13%), and its 0/−1 level 0.92 eV too high (28%). Against 46 measured levels of main-group defects in bulk crystals, placed in the middle of such stacks' channels, HSE06 gave a value for 43, and was 0.13 eV off on average (7% of the gap). That missed our marks, but beat predicting no change between like cases. Against 24 measured levels of transition metals placed likewise, HSE06 was 0.18 eV off on average (13% of the gap). That passed our check. Against 9 measured levels in insulators, which are less surely assigned, HSE06 gave a value for 7, and was 0.54 eV off on average (8% of the insulator's calculated gap), mostly too low. That missed our marks, but beat predicting no change between like cases. Against 36 measured valence offsets at insulators, HSE06 was 0.73 eV off on average (36% of their size), mostly too low. That missed our marks, but beat predicting no change between like cases. HSE06's isotropic hyperfine couplings were a median of 22% from 9 measured ones. That missed our marks, but beat predicting no change between like cases. A 4×4 k-mesh moved r²SCAN's formation energies of seven defects by up to 0.03 eV (about 1%) in a stack on Si that is 12 Å wide, and a Si vacancy's by 0.18 eV (about 5%) in one of 11 Å. The search for forms had one round unless the method says two, and it can miss a lower one, above all in a glass. After one round, a harder search put some charge over 0.1 eV lower in r²SCAN in 18 of 70 random defects, by 0.55 eV on average (19% of those formation energies) and up to 1.3. After two, a third round did so in 8 of 50 others, by 0.47 eV on average (23% of those formation energies) and up to 1.0. A state with fewer than two unpaired electrons had our DFT code's light search for lower electronic states, and its standard one lowered none of 180 such states. In 139 defects, VASP's r²SCAN levels on the same structures differed by 0.02 eV on average (0.8% of the first layer's HSE06 gap). In 73 cases drawn at random, a wider search from another seed found a passivated form over 0.1 eV lower in r²SCAN for 21, by up to 3.44 eV (74% of its binding energy). In 69 cases, VASP's r²SCAN binding energy on the same structures differed by 0.03 eV on average (0.5%).", "notes": ["Bare: At a level outside the gap of GaN, one of the two charges would in time give its carrier to those bands. It stays at the defect here, since this thin cell's gap is wider or its own atoms hold it."], "conventions": "Edges, levels and orbitals count from each functional's own valence edge of GaN, where that layer comes nearest to the bare defect. A built-in field makes that edge vary with depth, which moves any energy that changes the charge. A binding energy is what it takes to remove the passivant, and a reaction energy is negative where passivation gives energy off. A solid element has its r²SCAN structure, a dense k-mesh, and no spin unless it's Cr, Mn, Fe, Co or Ni. A hybrid's energy for a metal is a doubtful zero, as the program often warned there of an unstable state, and its search lowered Co and Ni by 0.1 to 0.3 eV an atom. An energy at an edge or at mid-gap has the Fermi level there in GaN, and each defect in its lowest held charge. Atoms keep their numbers in the clean stack, added ones follow those, and z runs across the layers. Each near atom is at its periodic image nearest the defect, so a bond may cross the cell's edge. An IAO charge is an atom's charge in our DFT code's intrinsic atomic orbitals.", "band_edges_eV": {"HSE06": {"GaN": {"valence": 0.0, "conduction": 3.21}, "amorphous SiO₂": {"valence": -0.89, "conduction": 6.58}}, "HISS": {"GaN": {"valence": 0.0, "conduction": 4.06}, "amorphous SiO₂": {"valence": -1.15, "conduction": 7.39}}, "TASK": {"GaN": {"valence": 0.0, "conduction": 3.11}, "amorphous SiO₂": {"valence": -0.74, "conduction": 7.75}}, "r²SCAN": {"GaN": {"valence": 0.0, "conduction": 2.36}, "amorphous SiO₂": {"valence": -0.61, "conduction": 5.75}}, "G₀W₀ from HSE06, in the bulk crystal, on HSE06's scale, with no like correction to the defect's levels": {"known_error": "G₀W₀'s edges aren't shown to be better than the hybrids'. It has no vertex terms or vibrations, its gap of Si is 1.41 eV, or 26% over the 1.12 measured at room temperature, and a start from r²SCAN made seven crystals' gaps 6 to 15% narrower.", "GaN": {"valence": -0.8, "conduction": 3.11}}}, "reaction_energy_at_mid-gap_eV": {"exchanging atoms with Si and α-Ga": {"HSE06": -0.03, "HISS": -0.01, "r²SCAN": -0.12}}, "effect on the gap of GaN": {"bare, it has a deep level in the gap; with the passivant, it has a deep level in the gap": ["HSE06", "HISS", "TASK", "r²SCAN"]}, "lowest_held_charges_as_the_Fermi_level_rises_through_that_gap": {"bare": {"HSE06": ["+1", "0"], "HISS": ["+1", "0"], "TASK": ["+1", "0"], "r²SCAN": ["+1", "0"]}, "passivated": {"HSE06": ["+2", "+1", "0"], "HISS": ["+2", "+1", "0"], "TASK": ["+2", "+1", "0"], "r²SCAN": ["+2", "+1", "0"]}}, "charge_transition_levels_eV": {"bare": {"+1/0": {"HSE06": 2.85, "HISS": 3.28, "TASK": 2.35, "r²SCAN": 2.17}, "0/−1": {"HSE06": 3.74, "HISS": 4.31, "TASK": 3.61, "r²SCAN": 3.12}}, "passivated": {"+2/+1": {"HSE06": 1.55, "HISS": 1.89, "TASK": 1.19, "r²SCAN": 0.95}, "+1/0": {"HSE06": 2.77, "HISS": 3.32, "TASK": 2.68, "r²SCAN": 2.26}}}, "agreement_of_the_functionals": {"all_give_the_reaction_with_the_elements_one_sign": true}, "bare_at_mid-gap_in_HSE06": [{"charge": "+1", "net_spin_moment_mu_B": 0, "atoms": [{"atom": "Ga149", "bonds_angstrom": {"N132": 1.862, "N139": 1.863, "N151": 1.883}, "bond_angles_degrees": [115.7, 116.4, 116.6], "iao_charge": 0.99, "iao_charge_in_the_clean_stack": 0.64}], "largest_move_of_a_host_atom_angstrom": {"within 5 Å": 0.35, "beyond": 0.14}, "localised_orbitals": [{"eV": 3.97, "spin": "both", "filling": 0.0, "share_on_the_near_atoms": 0.45, "largest_shares": {"Ga149": 0.25, "N132": 0.04, "N139": 0.04}}], "included_correction_for_periodic_images_eV": 0.13}], "passivated_in_HSE06": [{"charge": "+2", "net_spin_moment_mu_B": 0, "atoms": [{"atom": "Si270", "bonds_angstrom": {"N132": 1.68, "N139": 1.682, "N151": 1.705}, "bond_angles_degrees": [117.9, 118.3, 120.1], "iao_charge": 1.5}], "new_bonds_angstrom": {"N132–Si270": 1.68, "N139–Si270": 1.68, "N151–Si270": 1.71}, "largest_move_of_a_host_atom_angstrom": {"within 5 Å": 0.19, "beyond": 0.13}, "localised_orbitals": [{"eV": 2.77, "spin": "both", "filling": 0.0, "share_on_the_near_atoms": 0.73, "largest_shares": {"Si270": 0.38, "N132": 0.07, "N139": 0.07, "N151": 0.06}}], "included_correction_for_periodic_images_eV": 0.48}, {"charge": "+1", "net_spin_moment_mu_B": 1, "atoms": [{"atom": "Si270", "bonds_angstrom": {"N132": 1.773, "N139": 1.776, "N151": 1.803}, "bond_angles_degrees": [109.6, 110.0, 111.0], "iao_charge": 1.12}], "new_bonds_angstrom": {"N132–Si270": 1.77, "N139–Si270": 1.78, "N151–Si270": 1.8}, "largest_move_of_a_host_atom_angstrom": {"within 5 Å": 0.17, "beyond": 0.09}, "hirshfeld_spins": {"Si270": 0.58}, "hyperfine_couplings_MHz": [{"atom": "Si270", "isotope": "Si-29", "isotropic": -924.1, "principal_values": [-1054.9, -859.1, -858.4]}, {"atom": "N139", "isotope": "N-14", "isotropic": 25.2, "principal_values": [21.7, 21.9, 31.9]}, {"atom": "N132", "isotope": "N-14", "isotropic": 25.0, "principal_values": [21.4, 21.7, 31.8]}, {"atom": "N151", "isotope": "N-14", "isotropic": 21.9, "principal_values": [18.9, 19.1, 27.6]}], "localised_orbitals": [{"eV": 0.77, "spin": "up", "filling": 1.0, "share_on_the_near_atoms": 0.89, "largest_shares": {"Si270": 0.51, "N132": 0.09, "N139": 0.09}}, {"eV": 3.4, "spin": "down", "filling": 0.0, "share_on_the_near_atoms": 0.58, "largest_shares": {"Si270": 0.29, "N132": 0.05, "N139": 0.04}}], "included_correction_for_periodic_images_eV": 0.13, "near_atoms_angstrom": {"Si270": [0.01, 0.09, -0.25], "N132": [-1.46, -0.55, -1.0], "N139": [1.46, -0.52, -1.05], "N151": [-0.02, 1.9, -0.31], "Si172": [-0.08, 2.59, 1.35], "Ga131": [-1.54, -2.54, -0.78], "Ga137": [1.59, -2.52, -0.96], "O214": [1.31, 2.09, 1.98], "Ga145": [-3.17, 0.03, -0.1], "Ga150": [3.17, 0.04, -0.13], "O244": [-1.47, 2.03, 1.95], "N155": [0.12, -3.18, 0.28], "O222": [0.65, -1.56, 2.79], "Ga113": [-1.58, 0.07, -2.91], "Ga133": [1.6, 2.68, -1.16], "Ga114": [1.58, 0.08, -2.95], "Ga129": [-1.61, 2.7, -1.18]}}, {"charge": "0", "net_spin_moment_mu_B": 0, "atoms": [{"atom": "Si270", "bonds_angstrom": {"N132": 1.887, "N139": 1.9, "N151": 1.944}, "bond_angles_degrees": [101.2, 101.2, 102.5], "iao_charge": 0.69}], "new_bonds_angstrom": {"N132–Si270": 1.89, "N139–Si270": 1.9, "N151–Si270": 1.94}, "largest_move_of_a_host_atom_angstrom": {"within 5 Å": 0.15, "beyond": 0.04}, "localised_orbitals": [{"eV": 2.13, "spin": "both", "filling": 1.0, "share_on_the_near_atoms": 0.89, "largest_shares": {"Si270": 0.53}}], "included_correction_for_periodic_images_eV": 0.0}], "charges_tried_and_not_held_with_the_passivant": {"r²SCAN": {"+4": "a hole lay in the stack's own filled states, wholly or in part", "+3": "a hole lay in the stack's own filled states, wholly or in part"}}, "run_times": ["r²SCAN relaxation in our DFT code, 4 runs (268 to 269 atoms): 61 to 279 s each on 16 vCPUs (AMD EPYC).", "search of the defect's forms with the learned potential PET-MAD, 2 runs (268 atoms): 145 to 151 s each on 16 vCPUs (AMD EPYC, Intel Xeon).", "r²SCAN single point with a search for lower states in our DFT code, 4 runs (268 to 269 atoms): 144 to 192 s each on 16 vCPUs (AMD EPYC).", "r²SCAN rough single points on the proposed forms in our DFT code, 4 runs (268 atoms): 25 to 191 s each on 16 vCPUs (AMD EPYC, Intel Xeon).", "HSE06 relaxation in our DFT code (269 atoms): 459 s on 16 vCPUs (AMD EPYC).", "HSE06 single point with a search for lower states in our DFT code, 4 runs (268 to 269 atoms): 39 to 48 s each on one H200.", "HSE06 relaxation in our DFT code, 3 runs (268 atoms): 18 to 22 s each on one H200.", "HISS single point with a search for lower states in our DFT code, 4 runs (268 to 269 atoms): 54 to 90 s each on one H200.", "TASK single point with a search for lower states in our DFT code, 4 runs (268 to 269 atoms): 142 to 377 s each on 16 vCPUs (AMD EPYC).", "r²SCAN relaxation in our DFT code, 8 runs (268 atoms): 12 to 24 s each on one H100.", "r²SCAN single point with a search for lower states in our DFT code, 3 runs (268 atoms): 13 to 15 s each on one H100.", "HSE06 relaxation in our DFT code, 3 runs (268 atoms): 17 to 25 s each on one H100.", "HSE06 single point with a search for lower states in our DFT code, 3 runs (268 atoms): 42 to 45 s each on one H100.", "HISS single point with a search for lower states in our DFT code, 3 runs (268 atoms): 57 to 58 s each on one H100.", "TASK single point with a search for lower states in our DFT code, 3 runs (268 atoms): 13 to 16 s each on one H100."]}